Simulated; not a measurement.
{"material": "amorphous SiO₂/largely crystalline HfO₂ with an oxide layer of Eu, at 3.6×10¹⁴ cations/cm²", "family": "thinner and thicker dipole layers between amorphous silica and largely crystalline hafnia", "design": {"dopant": "Eu", "codopant": null, "share": 50, "cations": 4}, "added_cations_1e14_per_cm2": {"Eu": 3.63}, "method": "Learned potentials made this structure. NEP89 quenched the two films, and PET-MAD relaxed them, and then, with every mass set to 25 u, melted the middle of the stack at 5000 K, held it at 3200 K for 4.5 ps, cooled it to 1400 K in 9 ps and then to 100 K, and relaxed it. r²SCAN in VASP at 420 eV (PAW, Γ point, dipole correction) then relaxed it for up to 12 steps, towards 0.12 eV/Å. Atoms tagged 0 stayed where the potentials put them, and those tagged 2 moved as one body. A threshold shift is the vacuum step of a blank, which is the same stack with a layer of HfO₂, less this stack's. The learned potential is poor for open 4f shells, so it melted Y in place of Eu, and only the DFT relaxation tells the two apart. There Eu is trivalent, with its 4f electrons held in the core, so their levels are left out of the gap. Our DFT code has no PAW file of Eu, Gd or Yb with 4f in the core, so VASP calculated these cells. The undoped ones are our DFT code's. The blank's layer has as many cations as this one. What HSE06 adds to the blank is taken from a blank with eight. No cell was tested for whether bonds still join the silica to the hafnia.", "check_against_measurements": "At this dose the method failed its check. With La, Al and Y, mean shifts from the blank were 0.165 V off, where predicting no shift gives 0.166, though the three came out in the measured order. From the stack with no layer, which wasn't the check's zero, they were 0.05 V off. The measured values were interpolated or scaled from other doses, and the other elements and quantities are unchecked at this one. No measured shift was compared for Eu.", "limits": "There is no silicon channel, gate metal or fixed charge, and the layer was put at the interface by hand. The potentials have no explicit long-range electrostatics. PET-MAD's energies favour large dipoles more than r²SCAN's do, so it probably exaggerates differences between layers. The slab's free faces can set its gap. The melt's height is fixed by an assumed volume for each oxide, which the added thickness mostly repeats.", "note": "This is one small glass. Its step scatters from glass to glass by 0.6 to 1.2 V, depending on the layer, so only the mean of many is a prediction. A state's shares are of its weight inside VASP's PAW spheres, and another division would give other shares.", "zero_of_the_shifts": "The blank only adds HfO₂ to HfO₂, which should shift nothing, yet its vacuum step lies 0.21 ± 0.05 V from that of the stack with no layer, for an unknown cause. So the zero of these shifts is unsure by about that much, and those from the blank were mostly more negative than the measured ones.", "threshold_shift_of_all_cells_V": {"mean": -0.26, "standard_error": 0.078, "cells": 127, "mean_from_the_stack_with_no_layer": -0.049}, "r2SCAN": {"vacuum_step_hafnia_less_silica_eV": -0.242, "slab_gap_eV": 3.461, "highest_filled_state_shares": {"Si": 0.0, "O": 0.93, "Hf": 0.07, "Eu": 0.0}, "lowest_empty_state_shares": {"Si": 0.04, "O": 0.28, "Hf": 0.33, "Eu": 0.35}, "threshold_shift_V": -1.289, "largest_force_left_eV_per_angstrom": 0.068, "dopants": {"Eu": {"effective_coordination_number": 4.74, "oxygen_bond_angstrom": 2.277, "share_of_its_oxygens_on_Si": 0.6, "share_of_its_oxygens_on_Hf": 0.53}}, "Si_O_Si_bridges": 42, "oxygens_on_one_Si": 12, "O_O_bonds": 0}, "structure_from_the_learned_potentials": {"cell_angstrom": [10.5, 10.5, 28.0], "elements": "Si O O Si O O O O O O O O O O Si O O O O Si O Si O Si O O O Si O O Si O Si Si O O O O O Si O O Si Si Si Si Si O O O O O O Si Si O O O Si Si Si Si O O O O O O Si Si O O O O Hf O O Hf Hf O O Hf O O O O O Hf Hf O O Hf Hf O O Hf O O O O O Hf O O O Hf Hf Hf O O Hf O O O Hf O O O O O O O O Hf O Hf Hf Hf Hf O O O O O O O O Hf Hf Hf Hf O O O Eu O O Eu O O Eu O O Eu", "tags": "1001111100110100100000001010110110011001000101000001100100111100111110012212212222211111122211212111212122211212122211221122112121112212122211111111111111", "positions_angstrom": [[5.709, 5.174, 9.846], [6.033, 1.217, 6.329], [3.886, 8.082, 8.645], [3.975, 5.149, 12.16], [3.746, 1.367, 16.412], [8.757, 4.251, 11.509], [9.612, 7.884, 10.969], [6.426, 3.746, 10.144], [4.447, 2.524, 8.056], [1.002, 2.716, 5.292], [3.258, 3.68, 12.26], [7.827, 1.901, 11.301], [8.086, 0.843, 8.015], [1.486, 8.036, 9.784], [3.244, 1.565, 8.585], [6.092, 9.52, 7.861], [8.902, 8.408, 16.929], [9.304, 9.105, 8.064], [6.905, 5.936, 6.058], [1.547, 9.244, 5.896], [5.449, 5.414, 8.308], [9.769, 4.477, 8.525], [0.288, 3.91, 7.425], [2.596, 6.413, 6.019], [9.143, 0.138, 12.756], [10.462, 9.365, 5.617], [10.387, 10.314, 9.906], [6.982, 0.121, 7.031], [7.92, 10.063, 10.324], [4.247, 5.358, 10.566], [2.14, 1.703, 5.907], [0.808, 3.325, 11.242], [6.625, 6.517, 12.116], [4.805, 9.402, 8.832], [7.857, 9.764, 5.963], [8.873, 3.252, 9.161], [3.1, 6.096, 13.098], [8.753, 5.523, 7.835], [1.642, 5.239, 5.421], [2.278, 2.679, 11.417], [5.622, 3.816, 6.156], [9.032, 7.354, 6.0], [8.516, 5.862, 6.271], [7.859, 0.356, 11.754], [4.952, 2.414, 6.505], [2.486, 0.343, 16.055], [9.152, 8.893, 6.428], [4.192, 6.049, 6.0], [2.104, 0.169, 5.355], [2.278, 7.878, 5.314], [9.487, 4.816, 5.41], [2.881, 2.124, 10.042], [0.952, 9.151, 12.109], [5.515, 5.344, 6.672], [2.284, 7.912, 8.396], [5.118, 9.536, 10.411], [2.138, 6.531, 7.574], [2.01, 1.713, 7.543], [8.92, 10.305, 9.071], [0.322, 8.838, 10.572], [10.333, 4.621, 11.277], [7.935, 3.272, 10.496], [3.814, 0.082, 8.423], [1.738, 9.137, 7.5], [10.489, 5.229, 9.775], [0.249, 5.496, 12.552], [6.752, 6.243, 10.53], [1.999, 1.426, 12.355], [5.289, 9.383, 12.024], [0.465, 4.179, 5.835], [3.65, 2.209, 5.558], [3.981, 9.418, 12.923], [7.267, 10.153, 22.641], [2.019, 3.142, 22.659], [7.5, 8.39, 18.571], [2.019, 10.146, 22.646], [4.462, 6.639, 22.708], [2.22, 8.64, 18.651], [5.891, 3.142, 21.167], [9.706, 3.146, 22.705], [7.266, 3.149, 22.635], [0.646, 10.147, 21.175], [9.708, 6.649, 22.699], [7.798, 6.399, 13.225], [1.206, 0.83, 16.874], [6.471, 10.438, 12.463], [3.867, 4.502, 17.577], [5.087, 2.992, 16.921], [7.687, 4.862, 18.584], [2.019, 6.649, 22.657], [4.462, 3.137, 22.703], [0.648, 3.148, 21.184], [10.264, 3.122, 17.057], [8.74, 3.16, 18.727], [10.031, 4.897, 20.889], [4.972, 10.188, 17.436], [2.055, 8.394, 20.695], [0.724, 9.963, 19.12], [9.172, 4.933, 16.911], [0.482, 3.269, 15.213], [7.303, 8.396, 20.69], [10.182, 6.768, 17.341], [10.03, 8.398, 20.883], [0.832, 6.638, 19.038], [2.058, 4.899, 20.702], [8.561, 8.397, 22.272], [3.311, 1.389, 22.28], [7.638, 1.439, 18.584], [6.205, 10.138, 19.062], [7.305, 4.904, 20.686], [2.157, 5.052, 18.511], [4.462, 10.139, 22.705], [1.279, 5.482, 16.733], [9.708, 10.147, 22.698], [8.558, 1.397, 22.269], [7.302, 1.398, 20.683], [0.915, 7.205, 14.497], [6.178, 6.612, 19.051], [10.03, 1.4, 20.885], [4.775, 1.39, 20.884], [3.35, 9.403, 16.245], [6.262, 1.271, 17.063], [4.78, 4.893, 20.892], [3.311, 8.389, 22.281], [6.16, 3.142, 18.87], [4.948, 6.495, 17.405], [8.558, 4.897, 22.272], [10.136, 10.077, 17.473], [5.892, 10.143, 21.172], [0.996, 3.429, 18.645], [5.457, 3.457, 15.104], [0.931, 8.444, 17.08], [2.055, 1.402, 20.695], [4.778, 8.391, 20.89], [8.628, 10.123, 18.828], [7.268, 6.648, 22.651], [8.687, 6.666, 18.764], [0.649, 6.648, 21.18], [5.897, 6.643, 21.178], [3.314, 4.89, 22.285], [0.657, 0.312, 13.084], [5.922, 8.385, 17.174], [4.692, 6.631, 15.399], [6.409, 5.028, 16.986], [9.833, 7.404, 13.023], [3.578, 10.027, 18.759], [1.782, 10.387, 14.619], [3.065, 8.084, 14.334], [3.323, 6.921, 18.417], [5.565, 5.311, 12.687], [1.444, 5.048, 14.492], [5.925, 7.917, 12.336], [9.164, 1.374, 17.022], [6.374, 5.292, 14.818]]}, "structure_after_r2SCAN": {"cell_angstrom": [10.5, 10.5, 28.0], "elements": "Si O O Si O O O O O O O O O O Si O O O O Si O Si O Si O O O Si O O Si O Si Si O O O O O Si O O Si Si Si Si Si O O O O O O Si Si O O O Si Si Si Si O O O O O O Si Si O O O O Hf O O Hf Hf O O Hf O O O O O Hf Hf O O Hf Hf O O Hf O O O O O Hf O O O Hf Hf Hf O O Hf O O O Hf O O O O O O O O Hf O Hf Hf Hf Hf O O O O O O O O Hf Hf Hf Hf O O O Eu O O Eu O O Eu O O Eu", "tags": "1001111100110100100000001010110110011001000101000001100100111100111110012212212222211111122211212111212122211212122211221122112121112212122211111111111111", "positions_angstrom": [[5.692, 5.184, 9.85], [6.033, 1.217, 6.329], [3.886, 8.082, 8.645], [3.943, 5.166, 12.138], [3.689, 1.458, 16.445], [8.749, 4.246, 11.504], [9.624, 7.917, 10.957], [6.414, 3.76, 10.155], [4.447, 2.524, 8.056], [1.002, 2.716, 5.292], [3.26, 3.684, 12.23], [7.814, 1.896, 11.274], [8.086, 0.843, 8.015], [1.501, 8.059, 9.789], [3.244, 1.565, 8.585], [6.092, 9.52, 7.861], [8.857, 8.466, 16.95], [9.304, 9.105, 8.064], [6.905, 5.936, 6.058], [1.547, 9.244, 5.896], [5.449, 5.414, 8.308], [9.769, 4.477, 8.525], [0.288, 3.91, 7.425], [2.596, 6.413, 6.019], [9.144, 0.149, 12.748], [10.462, 9.365, 5.617], [10.397, 10.336, 9.891], [6.982, 0.121, 7.031], [7.93, 10.057, 10.322], [4.221, 5.37, 10.542], [2.14, 1.703, 5.907], [0.792, 3.326, 11.266], [6.565, 6.533, 12.117], [4.805, 9.402, 8.832], [7.857, 9.764, 5.963], [8.86, 3.258, 9.15], [3.058, 6.128, 13.04], [8.753, 5.523, 7.835], [1.642, 5.239, 5.421], [2.266, 2.682, 11.414], [5.622, 3.816, 6.156], [9.032, 7.354, 6.0], [8.516, 5.862, 6.271], [7.859, 0.359, 11.748], [4.952, 2.414, 6.505], [2.453, 0.417, 16.077], [9.152, 8.893, 6.428], [4.192, 6.049, 6.0], [2.104, 0.169, 5.355], [2.278, 7.878, 5.314], [9.487, 4.816, 5.41], [2.852, 2.119, 10.033], [0.967, 9.205, 12.109], [5.515, 5.344, 6.672], [2.284, 7.912, 8.396], [5.122, 9.543, 10.405], [2.138, 6.531, 7.574], [2.01, 1.713, 7.543], [8.926, 10.305, 9.072], [0.341, 8.866, 10.583], [10.324, 4.631, 11.291], [7.924, 3.274, 10.489], [3.814, 0.082, 8.423], [1.738, 9.137, 7.5], [10.493, 5.216, 9.777], [0.216, 5.516, 12.563], [6.716, 6.269, 10.529], [2.007, 1.437, 12.367], [5.264, 9.411, 12.022], [0.465, 4.179, 5.835], [3.65, 2.209, 5.558], [3.958, 9.517, 12.91], [7.248, 10.216, 22.642], [2.0, 3.205, 22.659], [7.462, 8.456, 18.582], [2.0, 10.21, 22.647], [4.443, 6.702, 22.708], [2.172, 8.678, 18.669], [5.872, 3.206, 21.168], [9.687, 3.209, 22.705], [7.247, 3.213, 22.635], [0.627, 10.211, 21.175], [9.689, 6.713, 22.699], [7.756, 6.418, 13.198], [1.169, 0.865, 16.911], [6.478, 10.428, 12.456], [3.797, 4.529, 17.621], [5.038, 3.044, 16.975], [7.638, 4.933, 18.61], [2.0, 6.713, 22.658], [4.443, 3.2, 22.703], [0.629, 3.212, 21.184], [10.188, 3.204, 17.109], [8.684, 3.237, 18.717], [10.012, 4.96, 20.89], [4.946, 10.239, 17.442], [2.036, 8.458, 20.695], [0.695, 10.005, 19.128], [9.08, 5.008, 16.894], [0.356, 3.267, 15.234], [7.284, 8.46, 20.69], [10.14, 6.825, 17.363], [10.01, 8.462, 20.884], [0.794, 6.698, 19.049], [2.039, 4.963, 20.702], [8.542, 8.461, 22.272], [3.292, 1.453, 22.28], [7.601, 1.493, 18.598], [6.174, 10.202, 19.061], [7.286, 4.968, 20.686], [2.104, 5.103, 18.548], [4.443, 10.203, 22.706], [1.186, 5.473, 16.785], [9.689, 10.211, 22.698], [8.539, 1.46, 22.269], [7.283, 1.461, 20.684], [0.865, 7.207, 14.564], [6.141, 6.669, 19.06], [10.011, 1.464, 20.885], [4.756, 1.454, 20.884], [3.346, 9.498, 16.216], [6.22, 1.335, 17.086], [4.761, 4.957, 20.893], [3.292, 8.452, 22.281], [6.126, 3.196, 18.904], [4.904, 6.531, 17.438], [8.539, 4.96, 22.272], [10.103, 10.134, 17.502], [5.873, 10.206, 21.173], [0.923, 3.498, 18.69], [5.36, 3.478, 15.142], [0.89, 8.488, 17.091], [2.036, 1.465, 20.696], [4.759, 8.454, 20.89], [8.585, 10.18, 18.831], [7.249, 6.712, 22.652], [8.646, 6.728, 18.765], [0.63, 6.711, 21.181], [5.878, 6.707, 21.178], [3.295, 4.954, 22.286], [0.648, 0.358, 13.087], [5.869, 8.427, 17.199], [4.65, 6.641, 15.434], [6.321, 5.04, 17.051], [9.773, 7.459, 13.069], [3.549, 10.036, 18.742], [1.714, 10.465, 14.644], [3.039, 8.12, 14.34], [3.259, 6.96, 18.393], [5.523, 5.315, 12.679], [1.439, 5.027, 14.544], [5.84, 7.921, 12.346], [9.13, 1.439, 17.065], [6.402, 5.285, 14.857]]}, "run_times": ["melt and quench of 2 cells with the learned potential PET-MAD, 64 runs (154 atoms): 1,886 to 5,614 s each on 4 vCPUs (AMD EPYC, Intel Xeon).", "r²SCAN relaxation in VASP, 127 runs (154 atoms): 874 to 3,984 s each on 16 vCPUs (AMD EPYC, Intel Xeon).", "HSE06 single point in VASP, 4 runs (154 atoms): 1,485 to 1,872 s each on 16 vCPUs (AMD EPYC, Intel Xeon)."]}